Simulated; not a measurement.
{"material": "amorphous La₇₁Ti₁₅Y₁₄ oxide", "family": "amorphous high-κ oxides", "design": {"base": "La", "second": "Ti", "second_percent": 15, "third": "Y", "third_percent": 14, "fourth": null, "fourth_percent": 0, "nitrogen": 0}, "nominal_atomic_percent": {"La": 27.57, "O": 61.17, "Ti": 5.83, "Y": 5.44}, "method": "One cell of this glass, which learned potentials quenched from the melt and DFT then relaxed. One cell's values scatter about the glass's. Springs kept the hot anions from pairing. So fast a quench leaves more disorder than a real glass has, and the composition may really crystallise or unmix. VASP then calculated the cells in r²SCAN+rVV10 at one k-point, without spin. A cell counts as relaxed if no force is over 0.15 eV/Å. A learned potential proposes how the ions follow a strain or a field, and directions in which it slides are pinned. That can leave one cell's modulus a fifth too high. The moduli are Voigt's averages, an upper bound. Neighbours are counted within 1.32 times the cation's usual distance to its three nearest anions, and their means are over the cations. The mean bond length averages each kind of bond's median. The formation energy is from the elements' crystals and molecules, whose runs had their own cutoff and k-meshes, with no correction. The electrons' responses are plain r²SCAN's. The spectrum is of independent electrons on a finer mesh, with the empty bands raised by HSE06's shift. Tauc's line is fitted where α is 30,000 to 200,000 per cm, and no gap is given where it ends well below the cells' lowest transitions. The index is at 633 nm, from ε∞ in a finite field, with that spectrum's dispersion.", "check_against_measurements": {"summary": "Against measurements on dense films and bulk glasses of oxides and oxynitrides, this method's mean error, and its root-mean-square error in a change, were: density 1% low and 5% (45 cases); Young's modulus 18% low and 21% (29 cases); index 1% high and 3% (34 cases); dielectric constant κ 3% low and 37% (76 cases); Tauc gap 13% low and 23% (31 cases, and 1 with no value). Over amorphous materials of all sorts, they were 1% high and 2% for 50 bond lengths, and 1% high and 13% for 53 coordination numbers. No formation energy or thermal conductivity was compared.", "properties": {"density": {"bar": "met", "least_change_taken_as_resolved": "12%"}, "Young's modulus": {"bar": "missed, with an error in a change of 21% (23% among films), against a bar of 11% and 64% for predicting no change", "least_change_taken_as_resolved": "26%"}, "refractive index": {"bar": "missed, with an error in a change of 4.1% among films, against a bar of 3.5% and 19% for predicting no change", "least_change_taken_as_resolved": "7%"}, "dielectric constant κ": {"bar": "missed, with an error in a change of 37% (45% among films), against a bar of 15% and 90% for predicting no change", "least_change_taken_as_resolved": "57%"}, "Tauc gap": {"bar": "missed, with an error in a change of 23%, against a bar of 9% and 39% for predicting no change", "least_change_taken_as_resolved": "26%"}, "mean bond length": {"bar": "missed, with an error in a change of 2.7% among films, against a bar of 2% and 22% for predicting no change", "least_change_taken_as_resolved": "4%"}, "mean coordination number": {"bar": "missed, with an error in a change of 13% (15% among films), against a bar of 10% and 69% for predicting no change", "least_change_taken_as_resolved": "17%"}}}, "known_limit": "In the comparison with measurements, five of nine films with much La or Zr had a calculated κ of 1.6 to 1.8 times the measured one, though two of LaLuO₃ had a third too little. So a rise in κ that comes from adding either may not be real.", "atoms_in_the_cell": {"La": 27, "O": 60, "Ti": 6, "Y": 5}, "density_g_per_cm3": 5.977, "youngs_modulus_gpa": 104.288, "mean_coordination": 6.421, "mean_bond_length_angstrom": 2.381, "formation_energy_ev_per_atom": -3.701, "bulk_modulus_gpa": 103.3, "shear_modulus_gpa": 39.155, "failures": [], "structure_from_the_learned_potential": {"cubic_cell_side_angstrom": 11.485, "positions_angstrom": {"La": [[10.264, 3.505, 3.455], [4.121, 6.19, 8.248], [1.883, 4.743, 6.068], [4.741, 2.291, 6.017], [7.807, 7.772, 7.868], [5.728, 3.24, 9.965], [9.287, 3.572, 10.932], [10.831, 2.054, 7.592], [2.573, 0.123, 8.472], [1.923, 3.478, 10.24], [7.595, 9.195, 4.698], [10.992, 10.984, 10.083], [10.359, 9.187, 2.265], [2.551, 9.368, 1.313], [2.624, 3.182, 2.734], [4.233, 0.767, 0.285], [1.812, 0.313, 4.672], [6.337, 3.138, 2.514], [5.268, 9.229, 10.224], [11.078, 9.57, 6.537], [1.786, 7.329, 4.146], [4.527, 9.191, 6.265], [10.956, 5.784, 8.544], [8.044, 0.304, 0.823], [7.932, 4.102, 6.586], [7.373, 0.191, 8.204], [4.037, 5.768, 0.936]], "O": [[3.003, 10.507, 10.628], [6.24, 3.79, 4.972], [9.745, 8.864, 8.804], [3.828, 1.883, 9.67], [0.48, 1.742, 2.989], [5.991, 5.494, 2.712], [1.923, 1.806, 0.638], [1.865, 6.289, 8.563], [3.476, 7.159, 5.79], [9.529, 7.373, 0.973], [0.18, 7.083, 6.23], [11.376, 4.635, 10.535], [9.475, 9.859, 0.044], [7.314, 2.286, 11.435], [3.171, 7.706, 11.233], [1.037, 9.549, 4.549], [7.536, 8.321, 10.209], [0.85, 1.34, 9.358], [6.352, 0.38, 4.975], [9.776, 8.066, 4.453], [8.453, 2.125, 2.803], [6.434, 5.964, 9.068], [9.412, 0.693, 9.04], [4.51, 3.155, 1.022], [8.792, 10.73, 3.069], [0.496, 10.748, 1.204], [5.924, 7.291, 0.425], [5.448, 9.652, 3.772], [9.395, 2.541, 5.629], [9.356, 3.791, 8.511], [10.355, 1.46, 0.403], [3.78, 8.645, 8.404], [0.487, 0.251, 6.519], [0.771, 3.846, 7.84], [7.358, 8.146, 2.659], [5.067, 9.789, 1.049], [6.507, 2.402, 7.774], [3.145, 5.155, 3.782], [9.237, 6.154, 6.764], [8.873, 5.318, 4.209], [3.992, 4.787, 10.142], [8.982, 6.346, 9.996], [4.517, 1.91, 3.723], [0.096, 5.364, 4.328], [1.875, 4.789, 1.049], [3.375, 11.261, 2.711], [0.935, 9.891, 8.527], [3.975, 7.708, 2.588], [6.364, 7.393, 5.875], [6.364, 9.605, 7.758], [3.606, 11.439, 6.245], [9.897, 4.704, 1.544], [2.256, 2.674, 5.202], [7.334, 4.984, 0.24], [6.182, 11.383, 10.297], [4.18, 4.541, 6.657], [6.044, 0.622, 2.025], [0.852, 7.779, 2.029], [8.897, 10.66, 6.143], [11.397, 7.673, 10.554]], "Ti": [[5.588, 8.457, 2.121], [5.107, 0.089, 3.445], [10.195, 6.438, 5.165], [9.526, 8.172, 10.613], [0.414, 1.078, 1.289], [7.165, 6.454, 10.665]], "Y": [[8.454, 0.807, 4.583], [0.043, 6.056, 0.759], [1.88, 8.215, 9.561], [5.077, 5.771, 4.734], [8.105, 6.102, 2.218]]}}, "structure_relaxed_by_dft": {"cubic_cell_side_angstrom": 11.477, "positions_angstrom": {"La": [[10.248, 3.507, 3.449], [4.121, 6.206, 8.239], [1.884, 4.72, 6.075], [4.742, 2.29, 6.019], [7.81, 7.801, 7.857], [5.736, 3.248, 9.919], [9.278, 3.575, 10.912], [10.816, 2.055, 7.596], [2.571, 0.115, 8.457], [1.927, 3.486, 10.223], [7.581, 9.204, 4.68], [11.0, 10.972, 10.086], [10.369, 9.182, 2.283], [2.557, 9.357, 1.316], [2.623, 3.169, 2.73], [4.25, 0.768, 0.262], [1.805, 0.316, 4.67], [6.321, 3.134, 2.51], [5.263, 9.19, 10.229], [11.066, 9.553, 6.52], [1.781, 7.306, 4.138], [4.528, 9.185, 6.249], [10.943, 5.801, 8.548], [8.059, 0.325, 0.838], [7.926, 4.127, 6.575], [7.366, 0.185, 8.233], [4.042, 5.757, 0.936]], "O": [[2.987, 10.495, 10.622], [6.246, 3.791, 4.953], [9.75, 8.826, 8.791], [3.837, 1.879, 9.613], [0.463, 1.731, 3.005], [5.987, 5.514, 2.704], [1.908, 1.801, 0.629], [1.87, 6.279, 8.576], [3.48, 7.154, 5.772], [9.531, 7.379, 0.984], [0.182, 7.07, 6.23], [11.369, 4.622, 10.535], [9.462, 9.861, 0.047], [7.294, 2.277, 11.401], [3.184, 7.696, 11.211], [1.058, 9.538, 4.53], [7.548, 8.309, 10.213], [0.852, 1.348, 9.346], [6.357, 0.361, 4.96], [9.779, 8.075, 4.476], [8.433, 2.128, 2.823], [6.436, 5.978, 9.031], [9.405, 0.701, 9.078], [4.482, 3.146, 1.032], [8.823, 10.74, 3.092], [0.491, 10.738, 1.192], [5.94, 7.298, 0.43], [5.422, 9.637, 3.767], [9.397, 2.557, 5.624], [9.325, 3.8, 8.495], [10.343, 1.488, 0.428], [3.765, 8.646, 8.392], [0.453, 0.248, 6.491], [0.751, 3.857, 7.834], [7.362, 8.147, 2.658], [5.056, 9.778, 1.049], [6.512, 2.39, 7.743], [3.176, 5.126, 3.769], [9.228, 6.176, 6.756], [8.872, 5.335, 4.204], [4.012, 4.786, 10.136], [8.978, 6.321, 10.025], [4.517, 1.901, 3.726], [0.101, 5.351, 4.318], [1.872, 4.783, 1.053], [3.363, 11.278, 2.69], [0.927, 9.884, 8.516], [3.961, 7.7, 2.585], [6.359, 7.383, 5.878], [6.337, 9.611, 7.755], [3.607, 11.431, 6.237], [9.878, 4.708, 1.537], [2.251, 2.656, 5.223], [7.297, 4.961, 0.235], [6.178, 11.347, 10.304], [4.188, 4.543, 6.667], [6.04, 0.609, 2.022], [0.855, 7.771, 2.031], [8.871, 10.626, 6.168], [11.388, 7.669, 10.547]], "Ti": [[5.584, 8.44, 2.115], [5.095, 0.084, 3.443], [10.191, 6.434, 5.161], [9.508, 8.179, 10.628], [0.407, 1.077, 1.3], [7.173, 6.433, 10.642]], "Y": [[8.454, 0.809, 4.609], [0.047, 6.053, 0.758], [1.876, 8.214, 9.558], [5.085, 5.773, 4.731], [8.095, 6.106, 2.205]]}}, "run_times": ["melt and quench on the learned potential PET-MAD-S 1.6 (with VASP's single points, to correct its pressure), 6 runs (98 to 103 atoms): 5,038 to 8,353 s each on 4 vCPUs (AMD EPYC, Intel Xeon).", "r²SCAN+rVV10 relaxation in VASP, 6 runs (98 to 103 atoms): 620 to 3,393 s each on 16 vCPUs (AMD EPYC, Intel Xeon).", "r²SCAN response to a field in VASP, 4 runs (98 to 103 atoms): 2,394 to 4,743 s each on 16 vCPUs (AMD EPYC, Intel Xeon).", "r²SCAN+rVV10 force constants in VASP, 4 runs (98 to 103 atoms): 1,787 to 4,507 s each on 16 vCPUs (AMD EPYC, Intel Xeon).", "r²SCAN+rVV10 elastic constants in VASP, 6 runs (98 to 103 atoms): 1,808 to 3,738 s each on 16 vCPUs (AMD EPYC, Intel Xeon).", "HSE06 levels in VASP, 4 runs (98 to 103 atoms): 411 to 1,087 s each on 16 vCPUs (AMD EPYC, Intel Xeon).", "r²SCAN optical spectrum in VASP, 4 runs (98 to 103 atoms): 1,030 to 2,416 s each on 16 vCPUs (AMD EPYC, Intel Xeon)."]}